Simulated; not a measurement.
{"formula": "CsCrF4", "space_group": "P-62m", "property": "magnetic ordering temperature, exchange couplings and magnons", "method": {"name": "r²SCAN+U (U = 1 eV on Cr) fit to collinear orders' energies, with a classical Monte Carlo", "program": "The DFT code and UppASD 6.0.2", "known_error": "On oxides and fluorides with a U it was mostly too low, and came within a quarter of the measured ordering temperature for 7 of 9 in our first test but only 1 of 11 in a second, where it gave 0.1 to 2 times the measured one, and it was far too high for a ferromagnetic iodide."}, "notes": ["These values belong to the calculated collinear order, which may well not be the real one, and another order would have others.", "The couplings are from the energies of collinear orders, with the relaxed crystal held. 11 runs were made, in cells of up to 36 atoms. The k-meshes have 16 to 54 points. The order's distortion, which is averaged out of the structure, is left out of these runs too. It lowers the calculated order, so the model can understate that order's stability and its ordering temperature.", "The model leaves out anisotropy, which can hold a collinear order against a small gain.", "The Curie–Weiss temperature is much rougher than an ordering temperature, and can have the wrong sign where couplings compete.", "A coupling's neighbours are the number of such pairs that an atom of its first site has, on average.", "With the same couplings, quantum spins S would have mean-field and Curie–Weiss temperatures (S + 1)/S times as large as these classical ones.", "With a U the couplings and magnons may still be too strong. Classical spins order too low, which can hide that in the temperature.", "The remaining notes are on the crystal's structure and ground state.", "In our tests on five chlorides and bromides, the gap in r²SCAN with a U was up to 1.5 eV too narrow. We have tested no fluoride, whose gap may be several eV too narrow.", "r²SCAN+U can choose the wrong magnetic order, or give one to a crystal that really has none."], "caution": "Some of these results are doubtful; see the notes after them.", "structure": {"cell": {"a": 9.609, "c": 3.881}, "sites": [["Cs", "3f", 0.4272, 0, 0], ["Cr", "3g", 0.7746, 0, 0.5], ["F", "3f", 0.7785, 0, 0], ["F", "3g", 0.1676, 0, 0.5], ["F", "6k", 0.1613, 0.7219, 0.5]], "relaxed_in": "r²SCAN+U (U = 1 eV on Cr)", "starting_structure": "a measured one from the Crystallography Open Database"}, "values": {"neel_temperature_K": null, "mean_field_temperature_K": null, "curie_weiss_temperature_K": -77, "model_keeps_the_order": false, "magnon_bandwidth_meV": null, "mean_spins_with_what_they_induce_μB": {"Cr": 3.0}, "chief_couplings": [{"pair": "Cr–Cr", "distance_Å": 3.75, "neighbours": 2, "spins": "67% opposed", "J_meV": -3.42}, {"pair": "Cr–Cr", "distance_Å": 3.88, "neighbours": 2, "spins": "opposed", "J_meV": -6.51}, {"pair": "Cr–Cr", "distance_Å": 5.4, "neighbours": 4, "spins": "33% opposed", "J_meV": -0.02}]}, "measured": ["The measured magnetic order is antiferromagnetic, in a 120° structure with k = (1/2, 0, 1/2), at 0.8 K, by elastic neutron scattering, on a polycrystal (Kikuchi et al., arXiv:2212.14280, 2022).", "The measured Néel temperature is 3.5 K, by neutron diffraction (quoted by Kikuchi et al., arXiv:2212.14280, 2022).", "The measured Weiss temperature is −145 K, from the magnetic susceptibility (quoted by Hayashida et al., arXiv:2011.06263, 2020).", "A real order can be non-collinear, or repeat over a longer distance than any of the few arrangements that are calculated.", "A measured Weiss temperature is the intercept of a fit, and depends on the range that is fitted and on the crystal field as well as on the exchange.", "Measured: Curie-Weiss temperature -104 K (magnetic susceptibility).", "Measured: Curie-Weiss temperature -145 K (polycrystal, fit above 250 K, SQUID magnetometry).", "Measured: Curie-Weiss temperature -145 K (polycrystal, Curie-Weiss fit above 250 K, SQUID magnetometry)."], "ground_state": {"method": "r²SCAN+U", "program": "dft", "energy_above_hull_meV_per_atom": 0, "magnetic_order": "antiferromagnetic"}, "notes_on_the_results": {"notes": ["They are fitted to E = −Σ J e·e over pairs of unit vectors, so a positive J favours parallel spins. There are 4 couplings, out to 6.6 Å, which take in those of longer bonds. Of the couplings, 1 is too small to tell from none, and taken as none. The fit misses the energies by 0.00 meV per spin, where those energies span 18 meV per spin.", "All of one atom's couplings add up to: Cr +15.3 meV. In such a sum each counts as positive where it favours this order. In the model, parallel spins lie 18 meV per spin above this order, with the structure held.", "Cooled in UppASD, the model ends in a spiral or canted state, 0.56 meV per spin below this order. That gain is 6.9% of the cooled state's energy. In that state the Cr–Cr pairs at 3.75 Å that are parallel in this order have a mean cosine of −0.50, and the Cr–Cr pairs at 3.75 Å that are opposed in this order have a mean cosine of −0.50.", "In a classical Monte Carlo (UppASD) it is disordered even at a twenty-fifth of the 63 K of mean field, so no ordering temperature or magnons are given. Its couplings of over a twentieth of the strongest join the spins only into chains.", "The remaining notes are on the crystal's structure and ground state.", "In its magnetic order, a distortion shifts atoms by up to 0.01 Å, which is averaged out in the structure that is given."]}, "run_times": {"this_property": ["r²SCAN+U single point, 3 runs (36 atoms, spin-polarised): from 15 s (3×3×3 k-mesh) to 16 s (16 k-points) on 16 vCPUs (AMD EPYC), summing to 47 s.", "r²SCAN+U single point, 8 runs (spin-polarised): from 31 s (18 atoms, 54 k-points) to 61 s (36 atoms, 16 k-points) on 4 vCPUs (AMD EPYC), summing to 6.0 min.", "UppASD, classical Heisenberg Monte Carlo temperature scan with the model's ground state (6 spins and 24 couplings per cell, supercells of some thousands of spins): 12 s on 16 vCPUs (Intel Xeon).", "Together these used 40 vCPU-minutes."]}}